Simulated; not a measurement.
{"formula": "CoGa3", "space_group": "P4_2/mnm", "property": "relaxed structure and ground state", "method": {"name": "r²SCAN", "program": "VASP 6.6.1", "in_general": "The crystal is relaxed with density functional theory in VASP, a plane-wave PAW code, using r²SCAN, a meta-GGA functional, with spin. DFT starts from a learned potential's guess (PET-MAD or PET-OMat) where that lies near the starting structure, and from the starting structure too where the guess goes far. A few collinear magnetic orders are tried wherever a moment survives, and the relaxation keeps the starting symmetry unless such an order lowers it. All this is at 0 K, for perfectly ordered crystals, without zero-point energy, spin–orbit coupling, a Hubbard U or long-range dispersion forces. VASP gives the energies, forces and stresses, and our own optimiser moves the atoms and the cell, with the stress corrected for the finite cutoff.", "caveats": ["r²SCAN puts the magnetic metals Cr, Fe and Co too low in energy beside many of their compounds, so one that has been made can seem unstable, most of all where that element is among its competing phases. In our tests, the formation energies of CoSb, Co₂P, Zr₂Co, HfCo₂, FeGe, FeSi and Cr₃Si lay about 0.1 to 0.2 eV per atom above measured ones, but those of Pt's alloys with Cr or Fe (CrPt₃, FePt, FePt₃ and Fe₃Pt) lay about as far below."]}, "notes": ["r²SCAN puts the magnetic metals Cr, Fe and Co too low in energy beside many of their compounds, so one that has been made can seem unstable, most of all where that element is among its competing phases. In our tests, the formation energies of CoSb, Co₂P, Zr₂Co, HfCo₂, FeGe, FeSi and Cr₃Si lay about 0.1 to 0.2 eV per atom above measured ones, but those of Pt's alloys with Cr or Fe (CrPt₃, FePt, FePt₃ and Fe₃Pt) lay about as far below."], "structure": {"cell": {"a": 6.178, "c": 6.4}, "sites": [["Co", "4f", 0.1559, 0.1559, 0], ["Ga", "4c", 0, 0.5, 0], ["Ga", "8j", 0.348, 0.348, 0.2578]], "relaxed_in": "r²SCAN", "starting_structure": "a measured one from the Crystallography Open Database", "before_relaxation": {"space_group": "P4_2/mnm", "cell": {"a": 6.23, "c": 6.431}, "sites": [["Co", "4f", 0.1538, 0.1538, 0], ["Ga", "4c", 0, 0.5, 0], ["Ga", "8j", 0.348, 0.348, 0.2546]]}}, "values": {"volume_Å3_per_atom": 15.27, "density_g_per_cm3": 7.29, "formation_energy_eV_per_atom": -0.183, "cohesive_energy_eV_per_atom": 3.49, "band_gap_eV": 0.0, "magnetic_order": "none"}, "measured": ["Measured at an unlisted temperature: a = 6.230 Å and c = 6.431 Å (Journal of Solid State Chemistry 164, 100, 2002; COD 1536084). The relaxed volume is 2.1% smaller. In the measured cell, the relaxed fractional coordinates put every atom within 0.03 Å of its measured place."], "notes_on_the_results": {"notes": ["Relaxed CoGa₃: space group P4_2/mnm, 16 atoms in the primitive cell, 15.27 Å³ per atom, 7.29 g/cm³", "Neighbours: Co has 8 Ga (2 at 2.33, 2 at 2.35 and 4 at 2.45 Å) and 1 Co at 2.72 Å. Ga1 has 2 Co at 2.33 Å (180° apart) and 8 Ga (4 at 2.81 and 4 at 2.87 Å). Ga2 has 3 Co (1 at 2.35 and 2 at 2.45 Å) and 5 Ga (1 at 2.66, 2 at 2.81 and 2 at 2.87 Å).", "Formation energy: −0.183 eV per atom, from ferromagnetic fcc Co (space group Fm-3m, lower in r²SCAN than its usual form) and α-Ga (space group Cmce).", "Cohesive energy: 3.49 eV per atom, from free atoms. The elements' own are Co 4.70, Ga 2.84. These all leave out spin–orbit coupling, which usually lowers a free atom's energy more than a bound one's, and so would probably lower the crystal's cohesive energy by up to about 0.09 eV per atom.", "Magnetism: no moments. No lower state came from starting with parallel or opposed spins.", "Band gap (r²SCAN): none, as the valence and conduction bands overlap, by at least 0.67 eV. The density of states at the Fermi level, averaged over about 0.1 eV, is 0.20 per eV per atom."]}, "run_times": {"this_calculation": ["VASP, r²SCAN single point, 7 runs (16 atoms, light settings): from 9.3 min (3×3×3 k-mesh, spin-polarised) to 31 min (5×5×5 k-mesh, spin-polarised) on 4 vCPUs, summing to 2.3 h.", "VASP, r²SCAN single point, 6 runs: from 8.8 min (16 atoms, 5×5×5 k-mesh, spin-polarised, light settings) to 54 min (32 atoms, 4×4×4 k-mesh, spin-polarised, light settings) on 16 vCPUs (AMD EPYC), summing to 2.4 h.", "The learned potential PET-OMat, finite-difference Hessian to precondition DFT's relaxation (16 atoms): 10 s on 4 vCPUs (AMD EPYC).", "VASP, r²SCAN relaxation (16 atoms, 5×5×5 k-mesh, 5 steps): 14 min on 16 vCPUs (AMD EPYC).", "VASP, r²SCAN single point with band energies (16 atoms, 192 k-points, bands at 248 k-points): 35 min on 16 vCPUs (AMD EPYC).", "Together these used 60 vCPU-hours."]}}